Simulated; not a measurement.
{"step": "cyclo[CH2CH2CH2CH2CH2CH2]* → cyclo[CH2CH2CH2CH2CH2CH]* + H*", "face": "Al₃Ti(110)", "about": "Part of a network of reactions for the thermal atomic layer deposition of Al3Ti on itself. The slab was cut from the crystal at rev-vdW-DF2's lattice (a = 3.833, c = 8.610 Å), and is 8.1 Å thick, with its lowest 57% of atoms held and Al outermost. In rev-vdW-DF2 it had the lowest surface energy of 23 endings of 9 low-index faces that aren't polar, each in its smallest cell, at chemical potentials midway between those of the film's equilibria with its two neighbouring solids. In rev-vdW-DF2's tests of this slab with Cl, CO and an adatom, a finer k-mesh than the energies' moved an energy of adsorption by up to 0.03 eV (1.9%), a wider cell (where the site was the same) by 0.007 eV (0.5%), and more held layers by 0.07 eV (4.5%), where the percentages are of those energies' mean size.", "method": "Plane-wave PAW DFT in our DFT code. rev-vdW-DF2 made the structures and vibrations, from starts that learned potentials proposed, and r²SCAN+rVV10, optB88-vdW and RPBE are single points on those structures. optB88-vdW is close kin to rev-vdW-DF2, so their agreement shows little, and RPBE has no dispersion, so it binds large fragments too weakly. A star marks what is adsorbed. Each fragment is alone in its cell on a clean face, where a film that grows is crowded and rough. Energies are electronic, with no zero-point energy unless they say so. The slab is Al66Ti18, with its lowest 48 atoms held, in a cell of 1.40 nm² by 27.5 Å, with a dipole correction. Its k-mesh is 2×2 shifted for structures and 3×3 shifted for energies, which are extrapolated from a Gaussian smearing of 0.2 eV. Each energy had a search for lower electronic states. rev-vdW-DF2's also tested for a magnet, and the other methods have spin only where it found one. Wavenumbers are with the slab held still, so by the reduced mass the stretch of a bond to one of its atoms is too low, by up to about half where that atom is much the lighter. Reactants and products are each at their lowest found, and apart, from runs that aren't among those timed here. Free molecules and solids were relaxed in rev-vdW-DF2 too, in cells and meshes of their own, and each method has one cutoff for them and the slab. Atoms count as bonded within 1.22 times the sum of their covalent radii plus 0.1 Å, and hollows of different stacking aren't told apart.", "search": "The learned potential PET-MAD began 18 scans and 40 guesses with the bonds half made, and refined the lowest, which it also tried at 24 other places. Another learned potential climbed from 32 copies of the lowest tops. DFT tried 4 of the lowest paths, and a lower one may exist. Moves between sites and conformers are taken to be faster than the step. One calculator jumped between all these structures, which is the likely cause of any warning on its trajectory's energy.", "known_errors": ["Against 15 barriers of small molecules on Ru, Rh, Ir and NiAl, derived from measurements (three are those of functionals that match molecular beams, one of them RPBE), the mean absolute error was 0.41 eV (46% of the mean size) in rev-vdW-DF2, 0.50 (55%) in r²SCAN+rVV10, 0.35 (39%) in optB88-vdW and 0.16 (18%) in RPBE. On average rev-vdW-DF2 put the 7 from the gas 0.56 eV (77%) too low, the 5 splittings on the surface 0.29 eV (31%) too low and the 3 recombinations 0.28 eV (22%) too high. In rev-vdW-DF2, 29 differences between them of over 0.2 eV (0.87 on average) were 58% off, and 86% had the right sign. So rev-vdW-DF2 missed our pass mark (0.2 eV and 25%, with differences under 50% off and 85% right in sign). RPBE met it. Trends between faces are barely tested. No measured case had a halogen, a precursor or a large ligand, or was on Mo or a silicide.", "A random 162 steps were searched again on PET-MAD alone, about three times as hard and from another seed. In rev-vdW-DF2 its top was over 0.1 eV lower (about 14% of a typical barrier) in 24, and that much higher in 11. Only 10 of the lower ones were converged saddles that lead to the products, and those were at most 0.5 eV lower.", "As a test of the program alone, VASP made r²SCAN+rVV10 single points on the same structures for 1099 steps of smaller fragments without spin. Its barriers differed from our DFT code's by a mean 0.004 eV (0.6% of their mean size), and by at most 0.03."], "outcome": "The top is a saddle that was converged on DFT's forces, with a negative curvature along its mode. DFT relaxations from its two sides gave the structures before and after it. Those could stop at 0.05 eV/Å, so either may be a shelf and no true minimum.", "top_above_the_reactants_eV": {"rev-vdW-DF2": 1.65, "r²SCAN+rVV10": 1.7, "optB88-vdW": 1.69, "RPBE": 1.93, "range": "0.28 eV, 16% of their mean size (0.05 eV without RPBE)"}, "top_above_the_free_molecule_eV": {"rev-vdW-DF2": 1.24, "r²SCAN+rVV10": 1.31, "optB88-vdW": 1.19, "RPBE": 2.11, "range": "0.92 eV, 63% of their mean size (0.12 eV without RPBE)", "signs": "agree"}, "reaction_energy_eV": {"rev-vdW-DF2": 0.55, "r²SCAN+rVV10": 0.61, "optB88-vdW": 0.56, "RPBE": 0.92, "range": "0.37 eV, 56% of their mean size (0.06 eV without RPBE)", "signs": "agree"}, "rates": {"about": "By transition-state theory, at kT/h over the highest in free energy of the top and the two sides, with no tunnelling, diffusion or count of equivalent paths. Where two fragments meet, a constant is per site, and is to be multiplied by both coverages. The adsorbate's atoms vibrate harmonically on a rigid slab, with imaginary modes and those under 50 cm⁻¹ raised to that, which understates the entropy of what is loosely bound.", "°C": [200, 300, 400], "forward": {"rev-vdW-DF2_zero_point_change_to_the_top_eV": -0.2, "rev-vdW-DF2_prefactor_over_the_top_at_300_°C_per_s": "1.3e+12", "log10_rate_constant_per_s": {"rev-vdW-DF2": [-3.4, -0.6, 1.3], "r²SCAN+rVV10": [-3.9, -1.1, 1.0], "optB88-vdW": [-3.8, -1.0, 1.0], "RPBE": [-6.4, -3.1, -0.8], "range": [3.0, 2.5, 2.1], "range_without_RPBE": [0.5, 0.5, 0.3]}}, "backward": {"rev-vdW-DF2_zero_point_change_to_the_top_eV": -0.04, "rev-vdW-DF2_prefactor_over_the_top_at_300_°C_per_s": "2.0e+13", "log10_rate_constant_per_s": {"rev-vdW-DF2": [2.0, 4.0, 5.5], "r²SCAN+rVV10": [2.1, 4.1, 5.5], "optB88-vdW": [1.6, 3.7, 5.2], "RPBE": [3.0, 4.8, 6.2], "range": [1.4, 1.1, 1.0], "range_without_RPBE": [0.5, 0.4, 0.3]}}, "from_the_gas": {"about": "Of an ideal gas that is trapped at every collision, and then either leaves or takes this step, on 15 sites a nm².", "collisions_per_site_and_s_at_10_Pa": [8800.0, 8000.0, 7400.0], "log10_chance_per_collision": {"rev-vdW-DF2": [-14.6, -12.5, -10.9], "r²SCAN+rVV10": [-15.4, -13.1, -11.5], "optB88-vdW": [-14.1, -12.0, -10.5], "RPBE": [-23.9, -20.2, -17.4], "range": [9.8, 8.2, 6.9], "range_without_RPBE": [1.3, 1.1, 1.0]}}}, "in_rev-vdW-DF2": {"apart": {"cyclo[CH2CH2CH2CH2CH2CH2]*": "no bond to the slab", "cyclo[CH2CH2CH2CH2CH2CH]*": "C to 1 Al", "H*": "H to 2 Al and 1 Ti"}, "along_the_path": {"before": {"eV_against_the_top_on_the_structures_mesh": -1.61, "parting_C16–H17_Å": 1.11, "bonded": "no bond to the slab"}, "top": {"eV_against_the_top_on_the_structures_mesh": 0.0, "parting_C16–H17_Å": 1.74, "bonded": "C to 1 Al; H to 2 Al"}, "after": {"eV_against_the_top_on_the_structures_mesh": -1.24, "parting_C16–H17_Å": 2.82, "bonded": "C to 1 Al; H to 2 Al and 1 Ti"}}, "at_the_top": {"bonds_to_the_slab_Å": {"C16–Al(s)": [2.28], "H17–Al(s)": [1.72, 1.95]}, "own_bonds_Å": {"C1–C4": 1.53, "C4–C7": 1.53, "C7–C10": 1.53, "C10–C13": 1.53, "C1–C16": 1.52, "C13–C16": 1.53}, "bader_charge_e": -0.98, "bader_charges_e": {"C1": 0.04, "C4": 0.04, "C7": 0.05, "C10": 0.04, "C13": 0.04, "C16": -0.35}, "work_function_eV": {"clean": 4.3, "with_it": 4.0}, "largest_move_of_a_slab_atom_Å": 0.17, "wavenumbers_cm-1": "1079i 31 43 53 96 130 159 251 292 370 420 449 562 625 762 780 813 839 852 899 913 1007 1019 1029 1071 1084 1094 1109 1212 1241 1246 1260 1301 1315 1316 1333 1337 1412 1420 1427 1432 1443 1487 2845 2862 2874 2877 2885 2905 2910 2927 2957 2958 2962", "structure_Å": "C1 0.00 0.00 3.06; H2 0.53 0.01 4.03; H3 0.43 0.83 2.46; C4 -1.49 0.24 3.32; H5 -2.03 0.34 2.36; H6 -1.63 1.19 3.85; C7 -2.10 -0.92 4.12; H8 -1.62 -0.96 5.12; H9 -3.17 -0.74 4.29; C10 -1.90 -2.26 3.40; H11 -2.48 -2.26 2.46; H12 -2.30 -3.09 4.01; C13 -0.42 -2.52 3.08; H14 0.12 -2.72 4.03; H15 -0.32 -3.43 2.47; C16 0.26 -1.34 2.39; H17 -0.86 -1.56 1.07; H18 1.35 -1.55 2.32; Al(s) 0.48 -1.05 0.13; Al(s) -2.36 -1.10 -0.08"}}, "notes": ["In RPBE the reactant lies above the free molecule at this structure, so that method's rates here mean little.", "No barrier was sought between the gas and its adsorbed state."], "run_times": ["a search for a fragment's poses with the learned potential PET-MAD (102 atoms): 582 s on 16 vCPUs (AMD EPYC).", "a search for a step's saddles with the learned potential PET-MAD (102 atoms): 995 s on 16 vCPUs (AMD EPYC).", "rev-vdW-DF2 search for a saddle and its ends in our DFT code, with the learned potential PET-MAD choosing the steps, 2 runs (102 atoms): 383 to 1,333 s each on 16 vCPUs (AMD EPYC, Intel Xeon).", "rev-vdW-DF2 relaxation of a slab in our DFT code (84 atoms): 22 s on 16 vCPUs (AMD EPYC).", "rev-vdW-DF2 single point on a slab in our DFT code, with a search for lower electronic states, 3 runs (84 to 102 atoms): 15 to 241 s each on 16 vCPUs (AMD EPYC).", "r²SCAN+rVV10 single point on a slab in our DFT code, with a search for lower electronic states, 2 runs (84 to 102 atoms): 85 to 111 s each on 16 vCPUs (AMD EPYC).", "optB88-vdW single point on a slab in our DFT code, with a search for lower electronic states, 2 runs (84 to 102 atoms): 29 to 40 s each on 16 vCPUs (AMD EPYC).", "RPBE single point on a slab in our DFT code, with a search for lower electronic states, 2 runs (84 to 102 atoms): 21 to 35 s each on 16 vCPUs (AMD EPYC).", "searches for saddles and their ends with a learned potential, and not DFT (102 atoms): 18 s on one shared H100.", "rev-vdW-DF2 force constants of an adsorbate by finite differences in our DFT code, 3 runs (102 atoms): 507 to 1,128 s each on 16 vCPUs (AMD EPYC, Intel Xeon)."]}